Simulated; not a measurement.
{"formula": "FeIrSe4", "space_group": "P2_1/c", "property": "relaxed structure and formation energy", "method": {"name": "r²SCAN", "program": "dft", "known_error": "On magnetic metals in our tests, it missed measured formation enthalpies by 0.08 eV per atom and volumes by 2% on average. Its competing phases and elements may have used any of our builds. Put on one zero, their energies agreed within 0.13 meV per atom in nine of ten, but about one magnetic run in fifty ended in another state."}, "notes": ["A learned potential took the relaxation's first steps, and DFT finished it. No distortion of lower symmetry was looked for, except any that an order of spins or orbitals brings, so the crystal may be unstable against one.", "The values with spin–orbit coupling rest on a further run, with no atom moved and the spins started along c. All the others leave it out.", "The hull is built from a list of measured and predicted phases of these elements, in the same method. Most of those were relaxed by a learned potential and then loosely by DFT, which in a few left the potential's cell as it was.", "In our tests the cohesive energies of 22 transition metals missed by 0.4 eV per atom on average, and a compound carries its elements' errors in proportion.", "The states at the Fermi level are averaged over about 0.1 eV.", "A label such as Se1 counts that element's sites, in the structure's order.", "Our list of phases has no other structure of this formula, so none was compared.", "Without a U, r²SCAN can turn an insulating sulfide or selenide with moments into a metal, as r²SCAN did GaV₄S₈ in our tests, though most such metals had no gap in HSE06 either.", "r²SCAN can give a metal moments that are too large, or that the real one lacks, and can choose the wrong order."], "values": {"formation_energy_eV_per_atom": -0.308, "energy_above_hull_meV_per_atom": 69, "cohesive_energy_eV_per_atom": 3.96, "band_gap_eV": 0.0, "states_at_fermi_level_per_eV_per_atom": 0.17, "unenhanced_sommerfeld_coefficient_mJ_per_K2_per_mol_of_atoms": 0.39, "density_g_per_cm3": 8.47, "volume_Å3_per_atom": 18.43, "magnetic_order": "antiferromagnetic", "kind_of_order_is_decided_in_this_method": true, "net_moment_μB_per_formula_unit": 0.0, "formation_energy_with_spin_orbit_eV_per_atom": -0.304, "band_gap_with_spin_orbit_eV": 0.0, "states_at_fermi_level_with_spin_orbit_per_eV_per_atom": 0.17, "dimensions_of_bonding": 3, "is_polar": false, "nearest_neighbours_Å": {"Ir–Se": 2.5, "Fe–Se": 2.51}, "neighbours": {"Fe": "6 Se (4 at 2.51 and 2 at 2.54 Å) [FeSe₆ octahedron, angles 84 to 96°]", "Ir": "6 Se (4 at 2.50 and 2 at 2.51 Å) [IrSe₆ octahedron, angles 85 to 95°]", "Se1": "1 Ir at 2.51 Å, 2 Fe at 2.51 Å and 1 Se at 2.53 Å", "Se2": "2 Ir at 2.50 Å, 1 Fe at 2.54 Å and 1 Se at 2.58 Å"}, "lowest_mixture_of_other_formulas": [{"formula": "Ir3Se8", "space_group": "R-3", "share_of_atoms": 0.611, "formation_energy_eV_per_atom": -0.354, "structure_is_from": "the Materials Project"}, {"formula": "Fe4Se5", "space_group": "P4/n", "share_of_atoms": 0.375, "formation_energy_eV_per_atom": -0.429, "structure_is_from": "our own calculations"}, {"formula": "Se", "share_of_atoms": 0.014}], "energy_above_that_mixture_meV_per_atom": 69}, "structure": {"cell": {"a": 6.089, "b": 6.014, "c": 6.042, "beta": 89.16}, "sites": [["Fe", "2a", 0, 0, 0], ["Ir", "2d", 0.5, 0, 0.5], ["Se", "4e", 0.1218, 0.1201, 0.6189], ["Se", "4e", 0.3774, 0.6227, 0.6255]], "relaxed_in": "r²SCAN", "before_relaxation": {"source": "a calculated one from the Alexandria database", "space_group": "P2_1/c", "cell": {"a": 5.938, "b": 5.934, "c": 5.935, "beta": 90.34}, "sites": [["Fe", "2a", 0, 0, 0], ["Ir", "2d", 0.5, 0, 0.5], ["Se", "4e", 0.1165, 0.1322, 0.6329], ["Se", "4e", 0.3628, 0.6204, 0.6197]]}}, "notes_on_the_results": {"notes": ["Through its 6 Se, Fe shares corners with 4 Fe (Fe–Se–Fe 116°) and 8 Ir. Through its 6 Se, Ir shares corners with 8 Fe and 4 Ir (Ir–Se–Ir 117°).", "The formation energy is relative to ferromagnetic bcc Fe, fcc Ir and trigonal Se.", "It has no gap, as the valence and conduction bands overlap, by at least 0.30 eV.", "With spin–orbit coupling it has no gap, as the valence and conduction bands overlap by at least 0.32 eV. Without it there is none, as they overlap by at least 0.30 eV. The two overlaps come from different k-points, so a change in them needn't all be the coupling's."]}, "run_times": {"relaxation_and_ground_state": ["The learned potential PET-OMat, first guess at the structure, which DFT may not use (12 atoms): 12 s on 4 vCPUs (Intel Xeon).", "r²SCAN single point (12 atoms, 48 k-points, spin-polarised): 21 s on 4 vCPUs (Intel Xeon).", "r²SCAN single point, 34 runs: from 7 s (12 atoms, 250 k-points, light settings) to 1.7 min (24 atoms, 120 k-points, spin-polarised, light settings) on 16 vCPUs, summing to 19 min.", "r²SCAN relaxation, 5 runs (spin-polarised): from 26 s (12 atoms, 200 k-points, 6 steps) to 2.8 min (48 atoms, 50 k-points, 6 steps) on 16 vCPUs (AMD EPYC), summing to 5.9 min.", "r²SCAN single point, 3 runs (24 atoms, spin-polarised, light settings): from 58 s (128 k-points) to 12 min (135 k-points) on 16 vCPUs, summing to 14 min.", "r²SCAN single point with band energies, 3 runs (12 atoms, 392 k-points, spin-polarised): from 38 s (bands at 22 k-points) to 74 s (bands at 482 k-points) on 16 vCPUs (AMD EPYC), summing to 2.7 min.", "r²SCAN single point with density of states (12 atoms, 90 k-points, 720-point k-mesh for the density of states, spin-polarised): 27 s on 16 vCPUs (AMD EPYC).", "r²SCAN+SOC single point with density of states (12 atoms, 90 k-points, 720-point k-mesh for the density of states): 81 s on 16 vCPUs (AMD EPYC).", "r²SCAN+SOC single point with band energies (12 atoms, 90 k-points, bands at 20 k-points): 41 s on 16 vCPUs (Intel Xeon).", "Together these used 12 vCPU-hours."]}}